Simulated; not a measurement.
{"formula": "CsLi2TeI", "space_group": "I4mm", "property": "Bader charges", "method": {"name": "r²SCAN+rVV10, with Bader's analysis of the density", "program": "our DFT code", "known_error": "In our tests on over 100 crystals, our DFT code's and VASP's mean charges of an element differed by 0.01 e in the median, and by about 0.3 e at most, in perchlorates, where our DFT code's match a calculation with all the electrons."}, "notes": ["A Bader charge is not an oxidation state: in a salt it's usually smaller, and in an alloy it also counts how the atoms share the space.", "Our own script averages the atoms' charges, and gives any maximum of the density on a bond between two like atoms of a non-metal or metalloid to those atoms.", "The values leave out spin–orbit coupling.", "The remaining notes are on the crystal's structure and ground state.", "The gap in r²SCAN+rVV10 is typically 20 to 30% too narrow, by our tests.", "With spin–orbit coupling a gap in r²SCAN+rVV10 is usually too narrow, so it needn't be nearer the real one than the gap without."], "values": {"mean_charges_e": {"Cs": 0.79, "Li": 0.88, "Te": -1.64, "I": -0.91}, "mean_basin_volumes_Å3": {"Cs": 40.6, "Li": 4.1, "Te": 59.5, "I": 56.8}}, "structure": {"cell": {"a": 4.654, "c": 15.233}, "sites": [["Cs", "2a", 0, 0, 0], ["Li", "4b", 0, 0.5, 0.2295], ["Te", "2a", 0, 0, 0.639], ["I", "2a", 0, 0, 0.3441]], "relaxed_in": "r²SCAN+rVV10", "starting_structure": "a calculated one from the Alexandria database"}, "ground_state": {"method": "r²SCAN+rVV10", "program": "our DFT code", "energy_above_hull_meV_per_atom": 55, "magnetic_order": "none"}, "run_times": {"this_property": ["Our DFT code, r²SCAN+rVV10 single point with Bader charges (5 atoms, 243 k-points): 13 s on 4 vCPUs (Intel Xeon)."]}}